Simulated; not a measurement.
{"formula": "Ba2Ag5Ga4", "space_group": "Fmmm", "property": "orbital make-up of the electronic states", "method": {"name": "r²SCAN, with Löwdin's projections of the states", "program": "our DFT code", "known_error": "In our tests on 61 crystals, our DFT code and VASP agreed within 0.05 eV on a centre and 1 point on a share nine times in ten, but another choice of orbitals often changes a share by 10 to 60% of itself, and typically moves a centre by 0.1 eV, or by 0.3 for an early metal's d and 0.7 for a metal's p."}, "notes": ["Our DFT code projects the states on free atoms' orbitals, made orthogonal by Löwdin's method, and our own script averages over energy, so counts and shares are approximate.", "A shell's centre is the mean energy of the middle 80% of its filled states, over all its element's atoms, and its marks are the means around their 10% and 90% points. Its count includes its share of the bonds, so a formally empty shell has one too.", "Energies are from the Fermi level, and states are counted down to −12 eV, or −17 for Ba 5p, Ga 4s and Ga 4p. A shell may have gaps between its marks, so its centre is a mean and needn't be a level. Weight in a distant band can pull a mark far out, and the centre too.", "Densities of states are of both spins, and are converged to about 5%, except beside narrow peaks and in dips. Those at the Fermi level are averaged over about 0.1 eV, so beside a steep edge they take in its tail.", "The rest of the states lies in shells that aren't named, such as most elements' outer s, or in no orbital, as between the atoms. Most metals' empty p shells aren't projected on, so their neighbours' counts and shares take in part of that weight.", "The empty d shell of Ba is projected on for the shares, and not for the counts.", "The d shell of Ba is wide enough to take in part of the neighbours' states, so its weight at the Fermi level can be too high.", "These states are calculated without spin–orbit coupling, which would split Ba 5p."], "structure": {"cell": {"a": 6.032, "b": 10.492, "c": 16.14}, "sites": [["Ba", "8i", 0, 0, 0.3579], ["Ag", "4a", 0, 0, 0], ["Ag", "8e", 0.25, 0.25, 0], ["Ag", "8f", 0.25, 0.25, 0.25], ["Ga", "16m", 0, 0.1567, 0.1271]], "relaxed_in": "r²SCAN", "starting_structure": "a calculated one from the Alexandria database"}, "values": {"filled_shells": {"Ba 5p": {"electrons_per_atom": 6.0, "centre_eV": -14.0, "lower_mark_eV": -14.1, "upper_mark_eV": -13.6}, "Ag 4d": {"electrons_per_atom": 9.8, "centre_eV": -5.2, "lower_mark_eV": -6.1, "upper_mark_eV": -4.4}, "Ga 4s": {"electrons_per_atom": 1.5, "centre_eV": -6.24, "lower_mark_eV": -8.3, "upper_mark_eV": -1.7}, "Ga 4p": {"electrons_per_atom": 2.6, "centre_eV": -2.54, "lower_mark_eV": -6.4, "upper_mark_eV": -0.4}}, "states_at_the_fermi_level_per_eV_per_atom": 0.53, "mean_states_per_eV_per_atom_in_ranges_from_the_fermi_level": {"−1.5 to 0 eV": 0.4, "−0.3 to 0 eV": 0.48, "0 to 0.3 eV": 0.46, "0 to 1.5 eV": 0.45}, "shares_at_the_fermi_level_percent": {"Ga 4p": 47, "Ba 5d": 27, "Ag 4d": 5, "Ga 4s": 5, "the rest": 16}, "states_at_the_fermi_level_per_eV_per_atom_of_its_element": {"Ba 5d": 0.8, "Ag 4d": 0.06, "Ga 4s": 0.066, "Ga 4p": 0.68}}, "ground_state": {"method": "r²SCAN", "program": "our DFT code", "energy_above_hull_meV_per_atom": 72, "magnetic_order": "none"}, "notes_on_the_results": {"notes": ["Within 1.5 eV of the Fermi level the density of states, per eV and atom and averaged over about 0.1 eV, is highest (0.59) at +0.90 eV. Within 1.5 eV of the Fermi level it is lowest (0.30) at −0.90 eV."]}, "run_times": {"this_property": ["Our DFT code, r²SCAN single point with density of states, 2 runs (11 atoms, 7×7×7 k-mesh, 13×13×13 k-mesh for the density of states): 67 to 74 s each on 16 vCPUs (Intel Xeon).", "Of these, the runs added for the analysis of the shells (methods run: r²SCAN) used 18 vCPU-minutes.", "Of these, the runs added for the analysis of the Fermi level (methods run: r²SCAN) used 20 vCPU-minutes.", "A calculation may also rest on runs that weren't added for it."]}}